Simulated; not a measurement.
{"material": "amorphous Hf₆₉La₂₂Sc₉ oxide", "family": "amorphous high-κ oxides", "design": {"base": "Hf", "second": "La", "second_percent": 22, "third": "Sc", "third_percent": 9, "fourth": null, "fourth_percent": 0, "nitrogen": 0}, "nominal_atomic_percent": {"Hf": 24.25, "La": 7.73, "O": 64.85, "Sc": 3.16}, "method": "One cell of this glass, which learned potentials quenched from the melt and DFT then relaxed. One cell's values scatter about the glass's. Springs kept the hot anions from pairing. So fast a quench leaves more disorder than a real glass has, and the composition may really crystallise or unmix. VASP then calculated the cells in r²SCAN+rVV10 at one k-point, without spin. A cell counts as relaxed if no force is over 0.15 eV/Å. A learned potential proposes how the ions follow a strain or a field, and directions in which it slides are pinned. That can leave one cell's modulus a fifth too high. The moduli are Voigt's averages, an upper bound. Neighbours are counted within 1.32 times the cation's usual distance to its three nearest anions, and their means are over the cations. The mean bond length averages each kind of bond's median. The formation energy is from the elements' crystals and molecules, whose runs had their own cutoff and k-meshes, with no correction. The electrons' responses are plain r²SCAN's. The spectrum is of independent electrons on a finer mesh, with the empty bands raised by HSE06's shift. Tauc's line is fitted where α is 30,000 to 200,000 per cm, and no gap is given where it ends well below the cells' lowest transitions. The index is at 633 nm, from ε∞ in a finite field, with that spectrum's dispersion.", "check_against_measurements": {"summary": "Against measurements on dense films and bulk glasses of oxides and oxynitrides, this method's mean error, and its root-mean-square error in a change, were: density 1% low and 5% (45 cases); Young's modulus 18% low and 21% (29 cases); index 1% high and 3% (34 cases); dielectric constant κ 3% low and 37% (76 cases); Tauc gap 13% low and 23% (31 cases, and 1 with no value). Over amorphous materials of all sorts, they were 1% high and 2% for 50 bond lengths, and 1% high and 13% for 53 coordination numbers. No formation energy or thermal conductivity was compared.", "properties": {"density": {"bar": "met", "least_change_taken_as_resolved": "12%"}, "Young's modulus": {"bar": "missed, with an error in a change of 21% (23% among films), against a bar of 11% and 64% for predicting no change", "least_change_taken_as_resolved": "26%"}, "refractive index": {"bar": "missed, with an error in a change of 4.1% among films, against a bar of 3.5% and 19% for predicting no change", "least_change_taken_as_resolved": "7%"}, "dielectric constant κ": {"bar": "missed, with an error in a change of 37% (45% among films), against a bar of 15% and 90% for predicting no change", "least_change_taken_as_resolved": "57%"}, "Tauc gap": {"bar": "missed, with an error in a change of 23%, against a bar of 9% and 39% for predicting no change", "least_change_taken_as_resolved": "26%"}, "mean bond length": {"bar": "missed, with an error in a change of 2.7% among films, against a bar of 2% and 22% for predicting no change", "least_change_taken_as_resolved": "4%"}, "mean coordination number": {"bar": "missed, with an error in a change of 13% (15% among films), against a bar of 10% and 69% for predicting no change", "least_change_taken_as_resolved": "17%"}}}, "atoms_in_the_cell": {"Hf": 24, "La": 7, "O": 63, "Sc": 3}, "density_g_per_cm3": 8.304, "youngs_modulus_gpa": 138.74, "mean_coordination": 6.412, "mean_bond_length_angstrom": 2.196, "formation_energy_ev_per_atom": -3.764, "bulk_modulus_gpa": 123.648, "shear_modulus_gpa": 52.834, "failures": [], "structure_from_the_learned_potential": {"cubic_cell_side_angstrom": 10.878, "positions_angstrom": {"Hf": [[5.487, 7.024, 5.253], [3.844, 4.658, 3.971], [5.49, 1.669, 3.434], [2.034, 5.902, 6.518], [1.564, 8.831, 0.684], [5.34, 8.249, 10.25], [1.075, 5.896, 2.125], [2.66, 6.231, 9.742], [1.62, 0.556, 8.469], [3.391, 10.491, 5.796], [8.95, 4.932, 0.251], [6.489, 5.528, 8.811], [7.645, 10.333, 4.66], [6.276, 5.722, 2.132], [0.166, 3.934, 5.084], [8.876, 8.676, 9.829], [1.992, 0.904, 2.518], [6.281, 0.387, 8.088], [0.55, 8.677, 7.044], [3.843, 0.167, 10.619], [0.929, 8.507, 3.951], [9.518, 9.516, 1.852], [0.118, 0.848, 5.581], [7.088, 0.279, 0.433]], "La": [[8.971, 6.709, 4.076], [9.216, 2.375, 8.784], [4.549, 8.878, 2.657], [7.349, 3.584, 5.766], [3.756, 2.986, 7.117], [4.888, 3.29, 0.043], [9.455, 2.397, 2.487]], "O": [[5.775, 1.263, 9.994], [3.281, 1.558, 9.142], [9.544, 8.035, 7.893], [0.501, 1.894, 9.405], [7.153, 8.223, 5.209], [2.691, 4.962, 8.114], [2.346, 9.705, 7.366], [2.944, 10.18, 1.552], [9.219, 6.712, 10.177], [6.743, 5.058, 0.004], [2.225, 4.135, 5.408], [7.886, 9.122, 0.611], [2.675, 4.501, 10.742], [7.378, 10.161, 6.747], [10.29, 8.462, 5.337], [0.043, 5.289, 6.634], [6.489, 6.43, 6.941], [4.964, 9.858, 9.052], [5.411, 10.009, 0.693], [7.022, 7.874, 9.076], [1.218, 6.821, 0.254], [8.789, 0.466, 1.552], [7.233, 1.702, 4.437], [3.598, 0.853, 3.913], [6.782, 5.675, 4.246], [3.338, 8.108, 10.71], [5.762, 7.4, 1.206], [4.967, 3.185, 4.888], [8.323, 8.993, 3.292], [10.649, 4.513, 1.424], [9.473, 0.3, 4.455], [4.802, 0.706, 6.702], [4.638, 6.498, 3.392], [10.513, 7.701, 2.457], [4.4, 8.823, 5.166], [6.321, 1.767, 1.631], [10.509, 9.191, 10.846], [0.678, 2.139, 4.04], [3.425, 1.689, 1.121], [3.999, 5.778, 5.798], [0.608, 10.076, 2.358], [0.425, 5.855, 4.062], [8.279, 5.659, 2.029], [10.249, 2.545, 6.407], [4.698, 6.478, 9.403], [8.669, 2.942, 0.16], [10.789, 10.637, 7.382], [5.459, 3.93, 8.506], [8.343, 4.801, 8.282], [2.005, 10.271, 10.083], [1.532, 10.316, 4.725], [10.577, 4.431, 9.703], [1.821, 7.74, 5.668], [7.28, 2.018, 7.491], [2.064, 1.32, 6.576], [0.693, 1.916, 1.404], [5.996, 10.566, 3.543], [9.189, 4.077, 4.333], [1.228, 7.086, 8.256], [2.224, 7.762, 2.557], [2.407, 4.57, 2.662], [5.152, 4.057, 2.384], [7.986, 10.746, 9.433]], "Sc": [[1.012, 3.283, 10.84], [10.149, 5.89, 8.459], [7.644, 8.2, 7.115]]}}, "structure_relaxed_by_dft": {"cubic_cell_side_angstrom": 10.857, "positions_angstrom": {"Hf": [[5.477, 7.011, 5.243], [3.843, 4.651, 3.972], [5.48, 1.688, 3.423], [2.034, 5.903, 6.508], [1.555, 8.814, 0.669], [5.33, 8.234, 10.222], [1.079, 5.887, 2.117], [2.661, 6.218, 9.726], [1.628, 0.566, 8.452], [3.386, 10.48, 5.769], [8.939, 4.927, 0.259], [6.487, 5.52, 8.801], [7.621, 10.305, 4.645], [6.256, 5.701, 2.116], [0.176, 3.93, 5.081], [8.847, 8.681, 9.791], [1.978, 0.898, 2.525], [6.265, 0.383, 8.072], [0.556, 8.666, 7.034], [3.83, 0.159, 10.603], [0.918, 8.484, 3.941], [9.494, 9.474, 1.835], [0.121, 0.849, 5.572], [7.082, 0.286, 0.437]], "La": [[8.956, 6.675, 4.066], [9.203, 2.359, 8.766], [4.525, 8.854, 2.643], [7.355, 3.581, 5.778], [3.752, 2.989, 7.097], [4.867, 3.268, 0.035], [9.409, 2.39, 2.498]], "O": [[5.77, 1.256, 9.973], [3.279, 1.576, 9.141], [9.536, 8.016, 7.881], [0.505, 1.891, 9.395], [7.146, 8.198, 5.18], [2.682, 4.947, 8.107], [2.347, 9.699, 7.348], [2.929, 10.161, 1.542], [9.165, 6.695, 10.147], [6.725, 5.042, 0.01], [2.229, 4.133, 5.395], [7.86, 9.1, 0.601], [2.681, 4.499, 10.744], [7.34, 10.12, 6.732], [10.261, 8.443, 5.333], [0.044, 5.285, 6.626], [6.481, 6.412, 6.923], [4.932, 9.848, 9.039], [5.403, 9.992, 0.69], [7.003, 7.849, 9.042], [1.211, 6.806, 0.248], [8.78, 0.452, 1.553], [7.243, 1.717, 4.391], [3.585, 0.86, 3.918], [6.748, 5.649, 4.239], [3.331, 8.102, 10.681], [5.749, 7.382, 1.192], [4.966, 3.179, 4.896], [8.282, 8.975, 3.271], [10.63, 4.497, 1.435], [9.455, 0.289, 4.456], [4.793, 0.704, 6.69], [4.631, 6.49, 3.375], [10.481, 7.668, 2.446], [4.391, 8.808, 5.148], [6.334, 1.772, 1.625], [10.485, 9.157, 10.809], [0.673, 2.144, 4.033], [3.43, 1.684, 1.149], [3.987, 5.771, 5.795], [0.599, 10.038, 2.351], [0.45, 5.864, 4.068], [8.258, 5.645, 2.033], [10.221, 2.549, 6.398], [4.694, 6.458, 9.381], [8.647, 2.933, 0.158], [10.769, 10.632, 7.379], [5.456, 3.927, 8.473], [8.333, 4.776, 8.233], [1.988, 10.253, 10.058], [1.523, 10.304, 4.702], [10.567, 4.435, 9.698], [1.823, 7.74, 5.657], [7.264, 2.002, 7.48], [2.061, 1.324, 6.557], [0.684, 1.9, 1.408], [5.967, 10.558, 3.547], [9.178, 4.096, 4.329], [1.243, 7.08, 8.24], [2.215, 7.743, 2.548], [2.404, 4.557, 2.665], [5.146, 4.024, 2.393], [7.978, 10.714, 9.406]], "Sc": [[1.016, 3.266, 10.828], [10.13, 5.88, 8.445], [7.64, 8.167, 7.087]]}}, "run_times": ["melt and quench on the learned potential PET-MAD-S 1.6 (with VASP's single points, to correct its pressure), 6 runs (97 to 102 atoms): 8,238 to 12,761 s each on 4 vCPUs (AMD EPYC).", "r²SCAN+rVV10 relaxation in VASP, 6 runs (97 to 102 atoms): 386 to 6,298 s each on 16 vCPUs (AMD EPYC, Intel Xeon).", "r²SCAN response to a field in VASP, 4 runs (97 to 102 atoms): 2,990 to 4,053 s each on 16 vCPUs (AMD EPYC).", "r²SCAN+rVV10 force constants in VASP, 4 runs (97 to 102 atoms): 875 to 2,659 s each on 16 vCPUs (AMD EPYC).", "r²SCAN+rVV10 elastic constants in VASP, 6 runs (97 to 102 atoms): 1,626 to 3,434 s each on 16 vCPUs (AMD EPYC).", "HSE06 levels in VASP, 4 runs (97 to 102 atoms): 336 to 433 s each on 16 vCPUs (AMD EPYC, Intel Xeon).", "r²SCAN optical spectrum in VASP, 4 runs (97 to 102 atoms): 1,298 to 1,555 s each on 16 vCPUs (AMD EPYC)."]}